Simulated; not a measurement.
{"formula": "SrZr4(PO4)6", "space_group": "R-3", "property": "point defect", "of": {"defect": "Zr on Sr's site"}, "method": {"name": "r²SCAN supercell at one k-point, searched from several starting structures in PBEsol, corrected for its size, and set against HSE06's band edges", "program": "VASP 6.6.1, with our DFT code for the band edges and the permittivity, and pydefect 0.10.1 for the correction"}, "notes": ["Charges from +2 to −2 were calculated, in a supercell of 105 atoms whose images lie 9.3 Å apart. There, at one mean-value k-point, away from Γ, VASP relaxed 19 defect structures with PBEsol, and then, with r²SCAN, the best at each charge that the defect held. A relaxation stops, often at its first step in the second functional, once it is predicted to gain under 4 meV more in the first or 8 meV in the second, and that gain is counted. One that runs out of steps may have up to 50 meV left. The size correction (after Kumagai and Oba) uses a static permittivity of 8.9 to 11.9 by axis.", "Where Zr has a partly filled d or f shell, its levels are less sure, since r²SCAN misplaces such a shell.", "The remaining notes are on the crystal's structure and ground state.", "The gap in r²SCAN is typically 20 to 30% too narrow, by our tests."], "caution": "Some of these results are doubtful; see the notes after them.", "structure": {"cell": {"a": 8.738, "c": 23.458}, "sites": [["Sr", "3a", 0, 0, 0], ["Zr", "6c", 0, 0, 0.1496], ["Zr", "6c", 0, 0, 0.3559], ["P", "18f", 0.0083, 0.2907, 0.7476], ["O", "18f", 0.0025, 0.1822, 0.0881], ["O", "18f", 0.0035, 0.8086, 0.1972], ["O", "18f", 0.0568, 0.2201, 0.4029], ["O", "18f", 0.0652, 0.2187, 0.6975]], "relaxed_in": "r²SCAN", "starting_structure": "a calculated one from the Materials Project"}, "values": {"host_band_gap_eV": 6.41, "stable_charges": [2, 1, 0, -1], "transition_levels": [{"charges": "+2/+1", "above_valence_band_eV": 3.47, "below_conduction_band_eV": 2.94}, {"charges": "+1/0", "above_valence_band_eV": 4.28, "below_conduction_band_eV": 2.13}, {"charges": "0/-1", "above_valence_band_eV": 5.87, "below_conduction_band_eV": 0.54}], "formation_energy_with_fermi_level_at_valence_band_top_eV": {"+2": -3.94, "+1": -0.47, "0": 3.81, "-1": 9.68}, "formation_energy_with_fermi_level_in_mid_gap_eV": 2.47, "growth_for_these_energies": {"favours_the_defect": "most", "chemical_potentials_from_elements_at_0_K_eV": {"Zr": -4.75, "Sr": -5.29}, "in_equilibrium_with": ["elemental P", "solid ZrP₂O₇ (structure by analogy)", "solid Zr₂O(PO₄)₂ from the Materials Project"]}, "opposite_growth": {"chemical_potentials_from_elements_at_0_K_eV": {"Zr": -9.75, "Sr": -7.21}, "in_equilibrium_with": ["O₂ gas at 1000 K and 1 bar", "solid ZrP₂O₇ (structure by analogy)", "solid Sr₂P₂O₇ from the Materials Project"], "adds_to_formation_energy_eV": 3.09}, "unpaired_electrons": {"+2": 0, "+1": 1, "0": 2, "-1": 1}, "capture_of_a_carrier": {"charge_before": 1, "captures": "hole", "zero_phonon_line_eV": 3.47, "relaxation_energy_eV": 1.5, "mean_phonon_energy_meV": 64, "huang_rhys_factor": null, "classical_barrier_to_nonradiative_capture_eV": 0.65, "emission_peak_if_radiative_eV": 1.97, "emission_width_at_300_K_eV": 0.79}}, "ground_state": {"method": "r²SCAN", "program": "our DFT code", "energy_above_hull_meV_per_atom": 0, "magnetic_order": "none"}, "notes_on_the_results": {"notes": ["Aligned by the mean electrostatic potential, HSE06's valence-band top lies 0.81 eV below r²SCAN's, and its conduction-band bottom 0.39 eV above r²SCAN's, whose gap is 5.21 eV with the supercell's settings. Unless it is said below, a deep level stays put while those edges move, so its depth changes by that edge's shift.", "At a charge of +2, it has 6 O at 2.12 to 2.29 Å, where Sr had 6 O at 2.60 Å (of which 2 O are now 3.05 to 3.63 Å away), and lies 1.0 Å off the site, and 2 O atoms have moved 0.6 to 0.7 Å towards the defect's site. At a charge of +1, with one unpaired electron and 95% of the atoms' spin on one Zr, it has 6 O at 2.21 to 2.45 Å, where Sr had 6 O at 2.60 Å. At a charge of 0, with two unpaired electrons and 91% of the atoms' spin on one Zr, it has 6 O at 2.39 to 2.53 Å, where Sr had 6 O at 2.60 Å. At a charge of −1, with one unpaired electron and 69% of the atoms' spin on one Zr, it has 6 O at 2.40 to 2.52 Å, where Sr had 6 O at 2.60 Å.", "At a charge of +1 the defect can capture a hole from the valence-band top, which frees 3.47 eV. The atoms then move, by 15.0 amu^½ Å in mass-weighted distance, and give 1.50 eV to phonons, so the emission peaks at 1.97 eV. Of that relaxation, 0.46 eV is the correction for the cell's size, mostly for the ions' polarisation beyond it. The motion and its forces are only those within the cell. By the forces that set off that motion, the phonons' mean energy is 64 meV, and so the Huang–Rhys factor is 24. That makes the band 0.73 eV wide at half its height in the cold, and 0.79 eV at 300 K. The two states' parabolas cross 0.65 eV up, which is the classical barrier to capture without light. Any error in HSE06's gap passes into these energies. Stiff modes rule the phonons' mean energy, and far softer ones the atoms' motion, so that Huang–Rhys factor can't be trusted. The hole is taken from its band's edge, though by this method it first traps itself in this crystal, by 1.06 eV, which would lower the zero-phonon line by as much. In our tests in GaN, this method's emission peaks were 0.15 to 0.9 eV too low.", "O₂ is taken as no richer than at 1000 K and 1 bar, and all else is at 0 K. With the Fermi level less than 1.97 eV above the valence-band top its energy is below zero, so it would form until it had pushed the Fermi level back.", "By this method, the last electron at a charge of −1 is bound hardly more deeply, if at all, than one that traps itself in the perfect crystal, which gains 0.99 eV with its self-interaction avoided. So it may belong or pass to the host, and that charge may not be stable. Each charge's spin was chosen at a k-point that splits degenerate levels, and in PBEsol unless another came close there, so a higher one may be the true one. Only the nearest neighbours are listed, so longer bonds may be left out. HSE06 often makes so wide a gap too narrow, by a few tenths of an eV or, in the widest, by over 2 eV, so levels may lie further from one edge or both than is given, and one just inside the true gap may be missed. The edges' error also passes into the formation energies of charged states, and of those with a shallow or localised carrier."], "on_the_method": {"known_error": "This sort of defect wasn't checked systematically, but donors' levels deeper than 0.1 eV were 0.4 eV from measured ones on average, and anion vacancies' 0.6 eV; formation energies were 0.5 eV off for Schottky and Frenkel pairs, nearly all in halides, and a like calculation of neutral oxygen vacancies was 0.8 eV off."}}, "run_times": {"this_property": ["Our DFT code, r²SCAN single point (35 atoms, 25 k-points): 13 s on 4 vCPUs (AMD EPYC).", "Our DFT code, HSE06 single point with band energies (35 atoms, 16 k-points, bands at 1 k-point): 96 s on 16 vCPUs (AMD EPYC).", "Our DFT code, r²SCAN single point with band energies (35 atoms, 50 k-points, bands at 4 k-points): 13 s on 16 vCPUs (AMD EPYC).", "Our DFT code, r²SCAN DFPT Γ-point phonons, permittivity and Born charges with their ground state (35 atoms, 25 k-points, further k-points of its own for the field's response): 83 s on 16 vCPUs (AMD EPYC).", "pydefect, finite-size charge corrections, 18 runs: 2 to 4 s each on 4 vCPUs (AMD EPYC), summing to 56 s.", "Its runs, timed or not, include those on the perfect crystal, and any on an element, but not those behind its hull of competing phases."]}}